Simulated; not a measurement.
{"formula": "AuPS2", "space_group": "Pm", "property": "Pockels effect", "method": {"name": "r²SCAN perturbation theory for χ⁽²⁾, the Raman tensors and the Born charges, and r²SCAN+rVV10 finite displacements for the vibrations at Γ, in a clamped cell at 0 K and at low optical frequency", "program": "The DFT code, with our own scripts for combining those by Veithen, Gonze and Ghosez's formula", "known_error": "In our tests on three crystals whose gaps in r²SCAN are under 1.5 eV, CdSe's r was 0.9 times the measured one, GaAs's 1.4 times, and CuCl's had the wrong sign."}, "notes": ["r is in Voigt's notation, with x along a, y along b and z normal to both. Symmetry gives the entries that aren't listed, and all change sign in the inverted crystal.", "Each largest value is over all polarisations of the light and directions of the field. The field's sense, which isn't given, is the one that makes r positive, and its parts' signs follow that.", "A field E changes the refractive index n by −n³rE/2.", "The electrons' and the ions' parts are given for the six largest entries only.", "The values leave out spin–orbit coupling."], "caution": "The crystal's structure or ground state is in some doubt; see the notes after the results.", "structure": {"cell": {"a": 5.527, "b": 3.224, "c": 5.314, "beta": 112.23}, "sites": [["Au", "1a", 0, 0, 0], ["P", "1a", 0.3426, 0, 0.866], ["S", "1a", 0.6802, 0, 0.1903], ["S", "1b", 0.3376, 0.5, 0.5914]], "relaxed_in": "r²SCAN+rVV10", "starting_structure": "a calculated one from the Alexandria database"}, "values": {"largest_r_pm_per_V": 4.9, "largest_n3r_pm_per_V": 88.2, "largest_n3r_over_the_permittivity_along_the_field_pm_per_V": 8.7, "of_the_largest_r": {"light_polarised": "at θ = 43° from z and φ = 78° from x", "field": "at θ = 79° from z and φ = 69° from x", "electrons_part_pm_per_V": 1.5, "ions_part_pm_per_V": 3.41, "clamped_permittivity_along_the_field": 11.0, "vibrations_that_give_most": [{"frequency_cm-1": 329, "part_pm_per_V": 1.86, "kinetic_energy": "64% on P and 36% on S"}, {"frequency_cm-1": 103, "part_pm_per_V": 0.74, "kinetic_energy": "56% on S, 31% on Au and 12% on P"}, {"frequency_cm-1": 113, "part_pm_per_V": 0.67, "kinetic_energy": "86% on S and 13% on P"}]}, "of_the_largest_n3r": {"light_polarised": "at θ = 52° from z and φ = 76° from x", "field": "at θ = 77° from z and φ = 74° from x", "refractive_index": 2.653, "r_pm_per_V": 4.73, "electrons_part_pm_per_V": 1.37, "ions_part_pm_per_V": 3.36, "vibrations_that_give_most": [{"frequency_cm-1": 329, "part_pm_per_V": 1.86, "kinetic_energy": "64% on P and 36% on S"}, {"frequency_cm-1": 103, "part_pm_per_V": 0.7, "kinetic_energy": "56% on S, 31% on Au and 12% on P"}]}, "of_the_largest_n3r_over_the_permittivity": {"light_polarised": "at θ = 53° from z and φ = 65° from x", "field": "at θ = 43° from z and φ = 69° from x", "refractive_index": 2.659, "r_pm_per_V": 3.94, "electrons_part_pm_per_V": 1.63, "ions_part_pm_per_V": 2.31, "clamped_permittivity_along_the_field": 8.51, "vibrations_that_give_most": [{"frequency_cm-1": 329, "part_pm_per_V": 1.21, "kinetic_energy": "64% on P and 36% on S"}, {"frequency_cm-1": 113, "part_pm_per_V": 0.48, "kinetic_energy": "86% on S and 13% on P"}]}, "r_pm_per_V": {"r42": -4.48, "r31": -2.87, "r53": -1.95, "r11": 1.7, "r23": -0.79, "r62": -0.69, "r51": -0.36, "r33": -0.29, "r21": -0.29, "r13": 0.05}, "electrons_parts_pm_per_V": {"r42": -0.9, "r31": -2.5, "r53": -1.92, "r11": 1.38, "r23": -0.65, "r62": -0.36}, "ions_parts_pm_per_V": {"r42": -3.59, "r31": -0.37, "r53": -0.03, "r11": 0.31, "r23": -0.14, "r62": -0.33}, "refractive_indices_for_light_polarised": {"at θ = 3° from z and φ = 180° from x": 2.41, "at θ = 87° from z and φ = 0° from x": 2.751, "along b": 2.841}}, "ground_state": {"method": "r²SCAN+rVV10", "program": "dft", "energy_above_hull_meV_per_atom": 23, "magnetic_order": "none"}, "notes_on_the_results": {"notes": ["The electrons' response keeps r²SCAN's own gap, which is about 0.9 eV on its k-mesh, though a mesh can miss the band edges. The cell is clamped, as above its acoustic resonances, so the part that a piezoelectric strain adds is left out.", "The remaining notes are on the crystal's structure and ground state.", "At its size, the gap in r²SCAN+rVV10 is typically 20 to 40% too narrow, by our tests, and can be under half the real one."]}, "run_times": {"this_property": ["r²SCAN DFPT Raman tensors and χ⁽²⁾ with their ground state (4 atoms, 140 k-points, 832-point k-mesh for the density and further k-points of its own for the field's response): 3.5 min on 16 vCPUs (Intel Xeon).", "r²SCAN+rVV10 finite-difference Γ-point phonons with their ground state (4 atoms, 240 k-points): 38 s on 16 vCPUs (Intel Xeon).", "r²SCAN DFPT permittivity and Born charges with their ground state (4 atoms, 240 k-points, 1,440-point k-mesh for the density and further k-points of its own for the field's response): 24 s on 16 vCPUs (AMD EPYC).", "Together these used 73 vCPU-minutes."]}}